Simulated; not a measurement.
{"formula": "Ca3EuBr8", "space_group": "R-3m", "property": "Mössbauer parameters", "of": {"nucleus": "151Eu"}, "method": {"name": "r²SCAN+rVV10", "program": "dft", "known_error": "In our tests its isomer shifts missed 26 measured ones by 1.3 mm/s on average, of a range of 14."}, "notes": ["The parameters are for atoms at rest. Velocities are for the γ ray of 21.54 keV. The coupling is eQVzz, for the ground level's tabulated quadrupole moment Q of +903 mb (Stone, IAEA, INDC(NDS)-0833, 2021).", "The isomer shift is against EuF₃, from the density at the nucleus by a straight line that is fitted to the measured shifts of 26 sites. It spreads the shifts of Eu(II) about half as widely again as they are measured. For Eu(III) it has held only in oxides and a fluoride. Beside Cl and Br, r²SCAN left that ion partly divalent, and its shift 4 mm/s too low. We haven't compared this nucleus's calculated couplings with measured ones.", "Spin–orbit coupling is left out, which can move the gradients at and beside Eu. In our tests it moved some heavy elements' by next to nothing, and Bi's in Bi₂Se₃ by over half.", "The gradients are those of the magnetic state, whose order, uneven filling of the orbitals or slight distortion can give a site a gradient or an asymmetry that the structure's symmetry forbids.", "The remaining notes are on the crystal's structure and ground state.", "r²SCAN can make the volume of a compound of divalent Eu 5% too small.", "r²SCAN puts europium's filled 4f states too high, so the real gap may be much wider than r²SCAN's.", "r²SCAN+rVV10 can choose the wrong magnetic order, or give one to a crystal that really has none."], "caution": "The crystal's structure or ground state is in some doubt; see the notes after the results.", "structure": {"cell": {"a": 4.275, "c": 74.897}, "sites": [["Ca", "3a", 0, 0, 0], ["Ca", "6c", 0, 0, 0.0826], ["Eu", "3b", 0, 0, 0.5], ["Br", "6c", 0, 0, 0.1891], ["Br", "6c", 0, 0, 0.2712], ["Br", "6c", 0, 0, 0.3538], ["Br", "6c", 0, 0, 0.4364]], "relaxed_in": "r²SCAN+rVV10", "starting_structure": "a calculated one, made by putting other elements into a structure from the Materials Project or the Crystallography Open Database and relaxing it with the learned potential PET-OMat"}, "values": {"sites": {"Eu": {"isomer_shift_mm_per_s": -13.0, "quadrupole_coupling_mm_per_s": 1.61, "Vzz_1e21_V_per_m2": 1.28, "asymmetry": 0, "Vzz_axis": "along c"}}}, "ground_state": {"method": "r²SCAN+rVV10", "program": "dft", "energy_above_hull_meV_per_atom": 21, "magnetic_order": "ferromagnetic", "kind_of_order_is_decided_in_this_method": false}, "notes_on_the_results": {"notes": ["No hyperfine field is given, since in our tests at Eu and Gd its contact part was 3 to 8 times the whole measured field.", "The remaining notes are on the crystal's structure and ground state.", "The magnetic order is undecided, since the lowest states are too close to rank with confidence."]}, "run_times": {"this_property": ["r²SCAN+rVV10 single point with electric field gradients (12 atoms, 200 k-points, spin-polarised): 36 s on 16 vCPUs (Intel Xeon)."]}}